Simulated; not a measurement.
{"formula": "KLaTi2O6", "space_group": "C2/c", "property": "relaxed structure and formation energy", "method": {"name": "r²SCAN", "program": "dft", "known_error": "On oxides and halides in our tests, it missed measured formation enthalpies by 0.07 eV per atom and volumes by 1% on average. Its competing phases and elements may have used any of our builds. Put on one zero, their energies agreed within 0.13 meV per atom in nine of ten, but about one magnetic run in fifty ended in another state."}, "notes": ["A learned potential took the relaxation's first steps, and DFT finished it. No distortion of lower symmetry was looked for, except any that an order of spins or orbitals brings, so the crystal may be unstable against one.", "The hull is built from a list of measured and predicted phases of these elements, in the same method. Most of those were relaxed by a learned potential and then loosely by DFT, which in a few left the potential's cell as it was.", "In our tests the cohesive energies of 22 transition metals missed by 0.4 eV per atom on average, and a compound carries its elements' errors in proportion.", "A label such as O1 counts that element's sites, in the structure's order.", "The formation energy is relative to bcc K, double hcp La, ω-Ti (lower in r²SCAN than its usual form) and O₂ molecules.", "In a wide-gap oxide of Ti, V, Nb, Ta, Mo or W, the gap in r²SCAN is typically 0 to 15% below the measured edge of absorption, by our tests."], "structure": {"cell": {"a": 10.789, "b": 10.371, "c": 6.171, "beta": 106.2}, "sites": [["K", "4e", 0, 0.1879, 0.25], ["La", "4e", 0, 0.6071, 0.25], ["Ti", "8f", 0.2079, 0.0822, 0.7653], ["O", "8f", 0.1172, 0.4206, 0.1428], ["O", "8f", 0.1463, 0.2384, 0.6946], ["O", "8f", 0.1525, 0.0164, 0.0041]], "relaxed_in": "r²SCAN", "before_relaxation": {"source": "a calculated one from the Alexandria database", "space_group": "C2/c", "cell": {"a": 10.905, "b": 10.44, "c": 6.244, "beta": 106.45}, "sites": [["K", "4e", 0, 0.1883, 0.25], ["La", "4e", 0, 0.6064, 0.25], ["Ti", "8f", 0.2084, 0.0822, 0.7681], ["O", "8f", 0.1164, 0.4208, 0.1395], ["O", "8f", 0.1448, 0.2383, 0.6993], ["O", "8f", 0.154, 0.0146, 0.0052]]}}, "values": {"formation_energy_eV_per_atom": -3.254, "energy_above_hull_meV_per_atom": 95, "cohesive_energy_eV_per_atom": 6.37, "band_gap_eV": 4.59, "gap_is_direct": false, "least_direct_gap_eV": 4.68, "density_g_per_cm3": 3.7, "volume_Å3_per_atom": 16.58, "magnetic_order": "none", "dimensions_of_bonding": 3, "is_polar": false, "nearest_neighbours_Å": {"Ti–O": 1.76, "La–O": 2.34, "K–O": 2.81}, "neighbours": {"K": "8 O at 2.81 to 3.09 Å", "La": "6 O (2 at 2.34, 2 at 2.42 and 2 at 2.50 Å) [LaO₆ octahedron, angles 79 to 97°]", "Ti": "4 O at 1.76 to 1.87 Å [TiO₄ tetrahedron, angles 106 to 113°]", "O1": "1 Ti at 1.81 Å, 2 La at 2.42 and 2.50 Å and 1 K at 2.89 Å", "O2": "1 Ti at 1.76 Å, 1 La at 2.34 Å and 1 K at 2.81 Å", "O3": "2 Ti at 1.86 and 1.87 Å (142° apart) and 2 K at 2.87 and 3.09 Å"}, "shortest_distances_of_other_pairs_Å": {"K–Ti": 3.52, "Ti–Ti": 3.53, "La–Ti": 3.7, "K–La": 3.75, "La–La": 3.8}, "lowest_mixture_of_other_formulas": [{"formula": "K2La2Ti3O10", "space_group": "I4/mmm", "share_of_atoms": 0.68, "formation_energy_eV_per_atom": -3.32, "structure_is_from": "the Materials Project"}, {"formula": "K2Ti6O13", "space_group": "C2/m", "share_of_atoms": 0.21, "formation_energy_eV_per_atom": -3.199, "structure_is_from": "the Materials Project"}, {"formula": "La2Ti2O7", "space_group": "P2_1", "share_of_atoms": 0.11, "formation_energy_eV_per_atom": -3.639, "structure_is_from": "the Materials Project"}], "energy_above_that_mixture_meV_per_atom": 75}, "notes_on_the_results": {"notes": ["Through its 6 O, La shares edges with 2 La, and corners with 6 Ti. Through its 4 O, Ti shares corners with 3 La and 2 Ti (Ti–O–Ti 142°). That count leaves out K.", "The crystal lies 95 meV per atom above another structure of this formula, one from our own calculations in space group P4/mmm. That structure has a formation energy of −3.350 eV per atom and 11.9 Å³ per atom, and is listed with 10 atoms in its primitive cell. On its own mesh of k-points, that structure's gap is 2.3 eV in r²SCAN.", "No moments survive from a start with parallel spins.", "The band gap is indirect, from the zone-boundary point k = (0, 1, 0) to a point near k = (0.18, 0, 0.4). The least direct gap lies at a point near k = (0.07, 0, 0.4). Here k is in the reciprocal axes of the conventional cell."]}, "run_times": {"relaxation_and_ground_state": ["The learned potential PET-MAD, first guess at the structure, which DFT may not use (20 atoms): 15 s on 4 vCPUs (AMD EPYC).", "r²SCAN single point (20 atoms, 30 k-points, spin-polarised): 19 s on 4 vCPUs (Intel Xeon).", "r²SCAN single point (20 atoms, 120 k-points): 19 s on 16 vCPUs (Intel Xeon).", "r²SCAN relaxation (20 atoms, 30 k-points, 5 steps): 11 s on 16 vCPUs (Intel Xeon).", "r²SCAN single point with band energies (20 atoms, 30 k-points, bands at 76 k-points): 18 s on 16 vCPUs (Intel Xeon).", "r²SCAN single point with band energies, 2 runs (20 atoms, 30 k-points): 22 s (bands at 16 k-points) and 40 s (bands at 15 k-points) on 4 vCPUs (Intel Xeon).", "Together these used 19 vCPU-minutes."]}}